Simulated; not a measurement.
{"formula": "Ag5Au6Zn", "space_group": "C2/m", "property": "orbital make-up of the electronic states", "method": {"name": "r²SCAN, with Löwdin's projections of the states", "program": "our DFT code", "known_error": "In our tests on 61 crystals, our DFT code and VASP agreed within 0.05 eV on a centre and 1 point on a share nine times in ten, but another choice of orbitals often changes a share by 10 to 60% of itself, and typically moves a centre by 0.1 eV, or by 0.3 for an early metal's d and 0.7 for a metal's p."}, "notes": ["Our DFT code projects the states on free atoms' orbitals, made orthogonal by Löwdin's method, and our own script averages over energy, so counts and shares are approximate.", "A shell's centre is the mean energy of the middle 80% of its filled states, over all its element's atoms, and its marks are the means around their 10% and 90% points. Its count includes its share of the bonds, so a formally empty shell has one too.", "In our tests against measurement (in arXiv:1505.05245 and arXiv:2007.11150), r²SCAN put the d states of Zn and Cd 1.6 to 3.2 eV too high.", "Energies are from the Fermi level, and states are counted down to −12 eV, or −17 for Zn 3d. A shell may have gaps between its marks, so its centre is a mean and needn't be a level. Weight in a distant band can pull a mark far out, and the centre too.", "Densities of states are of both spins, and are converged to about 5%, except beside narrow peaks and in dips. Those at the Fermi level are averaged over about 0.1 eV, so beside a steep edge they take in its tail.", "These states are calculated without spin–orbit coupling, which would split Au 5d."], "caution": "Some of these results are doubtful; see the notes after them.", "values": {"filled_shells": {"Ag 4d": {"electrons_per_atom": 9.9, "centre_eV": -4.8, "lower_mark_eV": -6.3, "upper_mark_eV": -3.2}, "Au 5d": {"electrons_per_atom": 9.8, "centre_eV": -4.45, "lower_mark_eV": -6.4, "upper_mark_eV": -2.7}, "Zn 3d": {"electrons_per_atom": 10.0, "centre_eV": -7.75, "lower_mark_eV": -7.8, "upper_mark_eV": -7.0}}, "states_at_the_fermi_level_per_eV_per_atom": 0.29, "mean_states_per_eV_per_atom_in_ranges_from_the_fermi_level": {"−1.5 to 0 eV": 0.27, "−0.3 to 0 eV": 0.28, "0 to 0.3 eV": 0.27, "0 to 1.5 eV": 0.26}, "shares_at_the_fermi_level_percent": {"Au 5d": 16, "Ag 4d": 6, "the rest": 78}, "states_at_the_fermi_level_per_eV_per_atom_of_its_element": {"Ag 4d": 0.043, "Au 5d": 0.091, "Zn 3d": 0.005}}, "structure": {"cell": {"a": 9.487, "b": 8.688, "c": 5.066, "beta": 99.71}, "sites": [["Ag", "2a", 0, 0, 0], ["Ag", "4g", 0, 0.3336, 0], ["Ag", "4h", 0, 0.1681, 0.5], ["Au", "4i", 0.2542, 0, 0.741], ["Au", "8j", 0.2455, 0.3356, 0.751], ["Zn", "2d", 0, 0.5, 0.5]], "relaxed_in": "r²SCAN", "starting_structure": "a calculated one from the Alexandria database"}, "ground_state": {"method": "r²SCAN", "program": "our DFT code", "energy_above_hull_meV_per_atom": 42, "magnetic_order": "none"}, "notes_on_the_results": {"notes": ["Within 1.5 eV of the Fermi level the density of states, per eV and atom and averaged over about 0.1 eV, is highest (0.29) at −0.75 eV. Within 1.5 eV of the Fermi level it is lowest (0.24) at the upper end of that range.", "The rest of the states lies in shells that aren't named, such as most elements' outer s, or in no orbital, as between the atoms. At the Fermi level it is so large that the named shells are a poor description. Most metals' empty p shells aren't projected on, so their neighbours' counts and shares take in part of that weight.", "The remaining notes are on the crystal's structure and ground state.", "Another structure of this formula, one from Alexandria in space group Cmmm, lies 29 meV per atom below the crystal."]}, "run_times": {"this_property": ["Our DFT code, r²SCAN single point with density of states (12 atoms, 252 k-points, 1,573-point k-mesh for the density of states): 95 s on 16 vCPUs (Intel Xeon)."]}}